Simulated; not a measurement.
{"material": "amorphous SiO₂/largely crystalline HfO₂ with an oxide layer of 50% Ba and 50% Rb", "family": "dipole layers between amorphous silica and largely crystalline hafnia", "design": {"dopant": "Ba", "codopant": "Rb", "share": 50}, "added_cations_1e14_per_cm2": {"Ba": 3.63, "Rb": 3.63}, "method": "Learned potentials made this structure. NEP89 quenched the two films, and PET-MAD relaxed them, and then, with every mass set to 25 u, melted the middle of the stack at 5000 K, held it at 3200 K for 4.5 ps, cooled it to 1400 K in 9 ps and then to 100 K, and relaxed it. r²SCAN at 500 eV (PAW, Γ point, dipole correction) then relaxed it for up to 12 steps, towards 0.12 eV/Å. Atoms tagged 0 stayed where the potentials put them, and those tagged 2 moved as one body. The undoped stacks' and crystalline oxides' values were calculated beforehand in the DFT code, with the same PAW files. A threshold shift is the vacuum step of a blank, which is the same stack with a layer of HfO₂, less this stack's.", "check_against_measurements": "This method missed its check: for six elements, differences between mean shifts were 0.32 V off, where 0.25 was allowed and predicting no change gives 0.44. That supports a large change's direction, and not its size. The other quantities are unchecked. No measured shift was compared for Ba. No measured shift was compared for Rb.", "limits": "There is no silicon channel, gate metal or fixed charge, and the layer was put at the interface by hand. The potentials have no explicit long-range electrostatics. PET-MAD's energies favour large dipoles more than r²SCAN's do, so it probably exaggerates differences between layers. The slab's free faces can set its gap. The melt's height is fixed by an assumed volume for each oxide, which the added thickness mostly repeats.", "note": "This is one small glass. Its step scatters from glass to glass by 0.6 to 1.2 V, depending on the layer, so only the mean of many is a prediction. A state's shares are as the DFT code divides it among the atoms, and another division would give other shares.", "zero_of_the_shifts": "The blank only adds HfO₂ to HfO₂, which should shift nothing, yet its vacuum step lies 0.26 ± 0.05 V from that of the stack with no layer, for an unknown cause. So the zero of these shifts is unsure by about that much, and those from the blank were mostly more negative than the measured ones.", "threshold_shift_of_all_cells_V": {"mean": -1.64, "standard_error": 0.106, "cells": 126, "mean_from_the_stack_with_no_layer": -1.378}, "r2SCAN": {"vacuum_step_hafnia_less_silica_eV": -0.425, "slab_gap_eV": 3.885, "highest_filled_state_shares": {"Si": 0.0, "O": 0.94, "Hf": 0.03, "Rb": 0.02, "Ba": 0.01}, "lowest_empty_state_shares": {"Si": 0.14, "O": 0.66, "Hf": 0.02, "Rb": 0.11, "Ba": 0.07}, "threshold_shift_V": -1.119, "largest_force_left_eV_per_angstrom": 0.108, "dopants": {"Ba": {"effective_coordination_number": 4.93, "oxygen_bond_angstrom": 2.643, "share_of_its_oxygens_on_Si": 0.38, "share_of_its_oxygens_on_Hf": 0.75}, "Rb": {"effective_coordination_number": 4.28, "oxygen_bond_angstrom": 2.894, "share_of_its_oxygens_on_Si": 0.53, "share_of_its_oxygens_on_Hf": 0.53}}, "Si_O_Si_bridges": 45, "oxygens_on_one_Si": 6, "O_O_bonds": 0}, "structure_from_the_learned_potentials": {"cell_angstrom": [10.5, 10.5, 30.0], "elements": "Si O Si Si Si O O O O Si O O Si O O O O O Si O O Si O O Si Si O Si O Si O O O O Si O O Si O Si O O O Si Si O Si Si Si O Si O O O Si O O O O O O O O Si O O O O O Si O O Hf O Hf O O O O O O Hf O O O Hf Hf O Hf O O Hf Hf Hf O O Hf O Hf O O Hf Hf Hf O Hf O O O Hf O O Hf Hf Hf O O O O O O Hf O O Hf O O O O O O O O O O Hf O O Hf Hf O O O O O Rb O Rb Ba O Ba O O Ba Rb Rb O Ba", "tags": "00001001110001000001110011011001110110111000011011000011100110111100100022121212221221212222211121112112212222112212212112211122222111111211111111111111111111", "positions_angstrom": [[8.664, 9.329, 6.473], [10.185, 8.838, 6.412], [7.684, 6.596, 6.326], [7.259, 2.282, 8.752], [8.875, 8.465, 11.547], [2.057, 10.131, 6.394], [5.978, 1.662, 7.958], [2.541, 5.719, 11.589], [4.058, 7.773, 12.084], [2.754, 2.351, 9.334], [9.453, 3.037, 5.479], [3.985, 9.291, 7.869], [4.941, 5.082, 6.499], [10.459, 0.101, 9.733], [10.035, 4.465, 7.728], [1.264, 8.725, 8.457], [8.048, 9.364, 7.993], [1.68, 3.224, 8.525], [7.469, 8.053, 8.792], [3.978, 0.008, 12.53], [3.552, 7.305, 9.644], [2.956, 0.292, 13.773], [6.226, 5.941, 5.983], [8.746, 0.332, 5.862], [5.182, 4.4, 9.464], [3.802, 6.514, 11.046], [8.416, 2.32, 7.636], [9.312, 0.778, 10.677], [4.075, 3.235, 9.656], [5.539, 1.998, 6.412], [4.389, 0.881, 6.142], [0.047, 5.81, 12.787], [10.357, 8.238, 10.819], [8.022, 1.513, 9.986], [3.386, 0.126, 7.183], [2.163, 1.811, 10.734], [0.495, 4.902, 10.202], [2.026, 5.938, 6.346], [8.7, 10.128, 11.636], [3.649, 9.289, 11.531], [6.666, 3.674, 9.439], [6.88, 1.986, 5.489], [7.811, 8.13, 5.724], [4.512, 8.522, 9.17], [0.859, 4.606, 8.642], [10.123, 1.852, 11.619], [1.194, 2.106, 11.98], [1.22, 8.806, 6.836], [1.012, 5.141, 11.77], [5.036, 5.447, 10.74], [9.922, 4.499, 6.099], [8.8, 5.603, 5.704], [1.813, 5.718, 7.947], [5.887, 7.891, 8.651], [2.379, 8.431, 15.46], [1.386, 3.638, 12.421], [8.504, 7.863, 12.948], [4.932, 5.23, 8.102], [3.539, 5.602, 5.88], [2.15, 9.404, 10.902], [1.701, 1.244, 13.27], [0.9, 5.006, 5.583], [4.738, 9.574, 10.36], [0.827, 9.208, 9.949], [7.849, 7.988, 10.345], [3.526, 9.23, 16.411], [4.967, 3.49, 6.188], [1.839, 7.519, 6.093], [2.413, 9.307, 14.053], [8.409, 1.913, 6.065], [7.998, 6.759, 7.94], [3.024, 1.074, 8.427], [6.193, 5.27, 22.995], [7.304, 3.52, 22.705], [4.636, 10.316, 20.374], [10.026, 0.018, 22.507], [6.118, 3.655, 18.919], [7.635, 1.771, 24.519], [0.884, 8.651, 16.014], [4.826, 1.768, 24.471], [10.025, 3.513, 22.503], [3.528, 0.017, 24.094], [0.63, 5.22, 20.916], [2.056, 0.017, 22.702], [7.306, 0.022, 22.705], [9.92, 6.789, 20.25], [0.941, 1.767, 22.984], [6.087, 5.42, 20.883], [0.943, 8.767, 22.987], [2.384, 8.768, 24.517], [2.384, 1.77, 24.51], [8.78, 3.517, 24.092], [0.943, 5.266, 22.985], [7.095, 1.641, 18.898], [0.465, 3.282, 18.649], [7.419, 8.507, 16.651], [6.194, 8.772, 22.993], [8.104, 7.33, 19.461], [10.025, 3.514, 20.357], [5.057, 4.437, 15.644], [4.777, 0.02, 22.511], [4.683, 7.05, 20.441], [6.758, 3.46, 16.228], [8.78, 0.02, 24.094], [7.637, 5.268, 24.521], [1.786, 1.823, 18.914], [10.078, 1.768, 24.463], [4.827, 5.269, 24.47], [2.055, 7.017, 22.703], [6.19, 1.771, 22.994], [5.702, 10.356, 18.584], [8.616, 1.982, 20.299], [3.529, 7.016, 24.095], [3.526, 3.517, 24.094], [9.822, 0.164, 20.335], [10.023, 7.016, 22.503], [4.827, 8.767, 24.467], [3.475, 8.632, 20.434], [2.384, 5.267, 24.516], [0.2, 6.769, 18.539], [5.742, 1.681, 20.729], [8.783, 7.018, 24.095], [7.637, 8.774, 24.52], [0.436, 0.302, 18.711], [4.737, 3.724, 20.419], [3.653, 5.429, 20.083], [4.776, 7.018, 22.51], [10.078, 5.266, 24.46], [4.776, 3.518, 22.512], [2.056, 3.519, 22.698], [10.079, 8.763, 24.463], [5.646, 7.064, 18.606], [0.137, 8.768, 20.715], [6.025, 8.828, 20.81], [3.281, 0.321, 18.895], [4.08, 0.673, 16.989], [0.704, 1.719, 20.871], [7.305, 7.021, 22.71], [7.054, 8.753, 18.514], [7.138, 5.501, 18.915], [8.231, 10.293, 19.115], [7.433, 5.328, 16.959], [5.705, 1.763, 16.9], [8.726, 4.955, 19.961], [8.124, 2.483, 17.519], [2.193, 5.165, 17.96], [7.562, 3.047, 14.575], [9.961, 1.089, 16.159], [5.418, 6.934, 15.799], [3.798, 1.061, 14.882], [1.754, 8.655, 18.512], [2.584, 2.042, 17.038], [3.166, 2.743, 19.961], [2.939, 3.75, 14.904], [6.728, 0.582, 13.672], [8.008, 4.718, 12.289], [2.832, 6.891, 15.381], [9.474, 7.177, 15.304]]}, "structure_after_r2SCAN": {"cell_angstrom": [10.5, 10.5, 30.0], "elements": "Si O Si Si Si O O O O Si O O Si O O O O O Si O O Si O O Si Si O Si O Si O O O O Si O O Si O Si O O O Si Si O Si Si Si O Si O O O Si O O O O O O O O Si O O O O O Si O O Hf O Hf O O O O O O Hf O O O Hf Hf O Hf O O Hf Hf Hf O O Hf O Hf O O Hf Hf Hf O Hf O O O Hf O O Hf Hf Hf O O O O O O Hf O O Hf O O O O O O O O O O Hf O O Hf Hf O O O O O Rb O Rb Ba O Ba O O Ba Rb Rb O Ba", "tags": "00001001110001000001110011011001110110111000011011000011100110111100100022121212221221212222211121112112212222112212212112211122222111111211111111111111111111", "positions_angstrom": [[8.664, 9.329, 6.473], [10.185, 8.838, 6.412], [7.684, 6.596, 6.326], [7.259, 2.282, 8.752], [8.84, 8.478, 11.579], [2.057, 10.131, 6.394], [5.978, 1.662, 7.958], [2.528, 5.693, 11.54], [4.0, 7.773, 12.093], [2.759, 2.353, 9.326], [9.453, 3.037, 5.479], [3.985, 9.291, 7.869], [4.941, 5.082, 6.499], [10.398, 0.071, 9.699], [10.035, 4.465, 7.728], [1.264, 8.725, 8.457], [8.048, 9.364, 7.993], [1.68, 3.224, 8.525], [7.469, 8.053, 8.792], [3.83, 0.025, 12.538], [3.55, 7.304, 9.633], [2.694, 0.35, 13.687], [6.226, 5.941, 5.983], [8.746, 0.332, 5.862], [5.186, 4.403, 9.467], [3.785, 6.513, 11.036], [8.416, 2.32, 7.636], [9.249, 0.758, 10.635], [4.082, 3.231, 9.649], [5.539, 1.998, 6.412], [4.389, 0.881, 6.142], [0.056, 5.812, 12.769], [10.31, 8.23, 10.82], [7.924, 1.418, 9.949], [3.386, 0.126, 7.183], [2.141, 1.798, 10.697], [0.46, 4.936, 10.167], [2.026, 5.938, 6.346], [8.702, 10.146, 11.668], [3.58, 9.291, 11.53], [6.672, 3.681, 9.423], [6.88, 1.986, 5.489], [7.811, 8.13, 5.724], [4.512, 8.522, 9.17], [0.859, 4.606, 8.642], [10.021, 1.963, 11.42], [1.078, 2.124, 11.855], [1.22, 8.806, 6.836], [0.982, 5.153, 11.724], [5.028, 5.452, 10.735], [9.922, 4.499, 6.099], [8.8, 5.603, 5.704], [1.813, 5.718, 7.947], [5.887, 7.891, 8.651], [1.856, 8.729, 15.478], [1.334, 3.631, 12.329], [8.426, 7.86, 12.956], [4.932, 5.23, 8.102], [3.539, 5.602, 5.88], [2.102, 9.391, 10.873], [1.402, 1.168, 13.107], [0.9, 5.006, 5.583], [4.7, 9.563, 10.38], [0.775, 9.191, 9.943], [7.827, 8.021, 10.345], [2.939, 9.6, 16.441], [4.967, 3.49, 6.188], [1.839, 7.519, 6.093], [2.216, 9.344, 13.986], [8.409, 1.913, 6.065], [7.998, 6.759, 7.94], [3.024, 1.074, 8.427], [5.433, 5.782, 22.806], [6.545, 4.032, 22.516], [3.901, 10.816, 20.221], [9.266, 0.53, 22.318], [5.393, 4.159, 18.758], [6.876, 2.283, 24.33], [0.35, 9.117, 15.857], [4.067, 2.28, 24.282], [9.265, 4.025, 22.314], [2.769, 0.529, 23.905], [-0.109, 5.733, 20.702], [1.297, 0.529, 22.513], [6.547, 0.534, 22.517], [9.17, 7.292, 20.06], [0.182, 2.279, 22.795], [5.346, 5.932, 20.697], [0.183, 9.279, 22.798], [1.625, 9.28, 24.328], [1.624, 2.282, 24.321], [8.021, 4.029, 23.903], [0.183, 5.778, 22.796], [6.378, 2.142, 18.769], [-0.287, 3.759, 18.43], [6.75, 9.016, 16.523], [5.434, 9.284, 22.804], [7.356, 7.823, 19.308], [9.306, 4.012, 20.16], [4.65, 4.868, 15.194], [4.017, 0.532, 22.322], [3.955, 7.549, 20.256], [6.222, 3.871, 16.032], [8.02, 0.532, 23.905], [6.878, 5.78, 24.332], [1.05, 2.309, 18.683], [9.319, 2.28, 24.275], [4.068, 5.781, 24.281], [1.296, 7.529, 22.514], [5.431, 2.283, 22.806], [4.964, 10.867, 18.403], [7.888, 2.484, 20.16], [2.77, 7.528, 23.906], [2.767, 4.029, 23.905], [9.089, 0.674, 20.154], [9.264, 7.528, 22.314], [4.067, 9.279, 24.278], [2.755, 9.134, 20.311], [1.624, 5.779, 24.327], [-0.616, 7.297, 18.287], [4.985, 2.193, 20.557], [8.023, 7.53, 23.906], [6.877, 9.286, 24.332], [-0.309, 0.786, 18.521], [3.987, 4.232, 20.234], [2.921, 5.952, 19.886], [4.016, 7.53, 22.322], [9.319, 5.778, 24.271], [4.016, 4.03, 22.323], [1.296, 4.031, 22.51], [9.319, 9.275, 24.274], [4.933, 7.549, 18.409], [-0.605, 9.262, 20.531], [5.299, 9.335, 20.605], [2.545, 0.819, 18.784], [3.463, 1.086, 16.89], [-0.008, 2.228, 20.667], [6.545, 7.533, 22.522], [6.303, 9.245, 18.38], [6.398, 5.983, 18.757], [7.474, 10.778, 18.999], [6.802, 5.773, 16.812], [5.005, 2.321, 16.764], [7.996, 5.451, 19.779], [7.473, 2.94, 17.423], [1.438, 5.639, 17.797], [7.204, 3.297, 14.52], [9.32, 1.599, 15.948], [4.838, 7.347, 15.565], [3.412, 1.256, 14.777], [1.047, 9.155, 18.422], [1.897, 2.403, 16.807], [2.42, 3.312, 19.674], [2.468, 4.092, 14.797], [6.412, 0.818, 13.63], [7.918, 5.025, 12.366], [2.243, 7.174, 15.586], [8.869, 7.548, 15.723]]}, "run_times": ["melt and quench of 2 cells with the learned potential PET-MAD, 64 runs (158 atoms): 2,030 to 7,822 s each on 4 vCPUs (AMD EPYC, Intel Xeon).", "r²SCAN relaxation, 126 runs (158 atoms): 132 to 1,208 s each on 16 vCPUs (AMD EPYC, Intel Xeon).", "HSE06 single point, 4 runs (158 atoms): 403 to 913 s each on 16 vCPUs (AMD EPYC, Intel Xeon)."]}